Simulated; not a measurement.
{"formula": "PrAuAl", "space_group": "Pnma", "property": "electron–phonon coupling and superconductivity", "method": {"name": "Harmonic phonons and their coupling to the electrons by linear response in r²SCAN, without spin–orbit coupling, and then the isotropic Eliashberg equations, with an assumed μ* of 0.13, the conventional value (arXiv:cond-mat/9604124), which we take at the phonons' root mean square energy", "program": "our DFT code", "known_error": "In our tests on 39 superconductors it gave 0.3 to 5.5 times the measured transition temperature, and typically 1.3 times, on 20 its λ was typically 1.5 times the value inferred from experiment, and a few metals that hardly superconduct, or don't, got transitions of up to 12 K, but no crystal in those tests has 4f moments."}, "notes": ["The mesh of phonons stands for a supercell 12 Å wide. The electrons' smearing of 0.4 eV, with which the phonons were calculated, can hide a weak charge-density wave. For the sums over the Fermi surface, the phonons and their coupling were interpolated onto a much denser mesh.", "With an eighth of the points on the mesh for the Fermi surface, λ comes out within 1%, and the transition within 0.1 K. The full mesh's density of states is within 3% of the converged one. The phonons' own mesh wasn't refined. At q = (0, 0, 0.5), q = (0, 0.5, 0.5), q = (0.5, 0, 0.5) and q = (0.5, 0.5, 0.5) in the reciprocal axes of the cell that is given, where a distortion would double the primitive cell, the phonons are merely interpolated, so an instability there could be missed.", "The 4f moments of Pr, which would break the pairs and could remove any transition, are left out. Spin–orbit coupling is left out, which may matter with Au.", "Our own script gets the gap at 0 K, which is Δ and not 2Δ, from the isotropic transition by Mitrović's fit, the coherence length from that gap, and the penetration depth from λ and the plasma energy, as means over directions for a crystal without defects.", "The remaining notes are on the crystal's structure and ground state.", "Pr is calculated as trivalent, with its 4f electrons held in the core, so their moment and levels are left out. Its PAW file is pslibrary's, regenerated with an added f projector that was set by agreement with VASP.", "The ground state's values with spin–orbit coupling are our DFT code's without it, plus the changes that VASP finds in r²SCAN, since our DFT code can't add it with our PAW files that hold 4f electrons in the core."], "caution": "The crystal's structure or ground state is in some doubt; see the notes after the results.", "structure": {"cell": {"a": 7.578, "b": 4.594, "c": 7.784}, "sites": [["Pr", "4c", 0.0106, 0.25, 0.1938], ["Au", "4c", 0.3012, 0.25, 0.9087], ["Al", "4c", 0.1728, 0.25, 0.5818]], "relaxed_in": "r²SCAN", "starting_structure": "a calculated one from the Materials Project"}, "values": {"electron_phonon_coupling_lambda": 0.7, "lambda_by_the_element_that_moves": {"Pr": 0.26, "Au": 0.29, "Al": 0.15}, "three_lowest_branches_share_of_lambda_percent": 23, "most_strongly_coupled_share_of_the_zone_that_gives_half_of_lambda_percent": 46, "superconducting_temperature_without_4f_moments_K": 2.9, "superconducting_temperature_at_other_mu_star_without_4f_moments_K": {"0.10": 4.0, "0.16": 2.1}, "superconducting_temperature_anisotropic_without_4f_moments_K": 3.1, "superconducting_temperature_by_mcmillans_formula_without_4f_moments_K": 3.3, "superconducting_temperature_by_allen_and_dynes_formula_without_4f_moments_K": 3.4, "superconducting_gap_without_4f_moments_meV": 0.46, "gap_spread_without_4f_moments_percent": 23, "london_penetration_depth_without_4f_moments_nm": 82, "coherence_length_without_4f_moments_nm": 89, "sommerfeld_coefficient_with_phonon_enhancement_mJ_per_K2_per_mol_of_formula_units": 9.4, "states_of_both_spins_at_fermi_level_per_eV_per_atom": 0.78, "plasma_energy_eV": 3.2, "root_mean_square_fermi_speed_1e6_m_per_s": 0.33, "coupling_weighted_logarithmic_mean_phonon_energy_meV": 11, "coupling_weighted_root_mean_square_phonon_energy_meV": 15, "lambda_times_mean_square_phonon_energy_meV2": 160, "phonon_energy_below_which_half_of_lambda_lies_meV": 9.7, "highest_phonon_energy_meV": 33}, "ground_state": {"method": "r²SCAN", "program": "our DFT code", "energy_above_hull_meV_per_atom": 0, "magnetic_order_without_4f_moments": "none"}, "notes_on_the_results": {"notes": ["The anisotropic transition temperature is from equations that let the gap vary over the Fermi surface, and follow the density of states away from the Fermi level. At a quarter of that temperature, the middle 90% of the states at the Fermi level have gaps of 0.43 to 0.54 meV, a spread of 23% of their mean.", "The remaining notes are on the crystal's structure and ground state.", "Learned potentials relaxed some other structures of this formula and put them higher, and DFT didn't calculate them, so one may still be lower."]}, "run_times": {"this_property": ["Our DFT code, r²SCAN single point, 2 runs (12 atoms): 9 s (45 k-points) and 23 s (320 k-points) on 4 vCPUs (Intel Xeon).", "Our DFT code, r²SCAN relaxation (12 atoms, 144 k-points, 2 steps): 9 s on 16 vCPUs (Intel Xeon).", "Our DFT code, r²SCAN DFPT electron–phonon coupling with its ground state, Boltzmann resistivity and Eliashberg equations (12 atoms, 216 k-points, 8-point q-mesh, 4,096-point fine k- and q-mesh): 76 min on 60 vCPUs (Intel Xeon).", "Together these used 76 vCPU-hours."]}}